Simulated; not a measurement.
{"formula": "LaCePt2Sb2", "space_group": "P3m1", "property": "band gap", "method": {"name": "HSE06, without phonons or spin–orbit coupling", "program": "dft", "known_error": "In our tests HSE06 closed several narrow gaps, of up to 0.3 eV, and an optical one of 0.75 eV. A zero can also be false where the real crystal has a lower symmetry."}, "notes": ["The remaining notes are on the crystal's structure and ground state.", "r²SCAN leaves the 4f electron of trivalent Ce at the Fermi level, which can make an insulator a metal. A partly filled 4f shell has several states in r²SCAN, and a calculation can end in one that is up to 0.1 eV per atom above the lowest.", "r²SCAN+rVV10 can give a metal moments that are too large, or that the real one lacks, and can choose the wrong order."], "caution": "Some of these results are doubtful; see the notes after them.", "values": {"band_gap_eV": 0.0}, "structure": {"cell": {"a": 4.56, "c": 8.242}, "sites": [["La", "1a", 0, 0, 0], ["Ce", "1a", 0, 0, 0.5008], ["Pt", "1b", "1/3", "2/3", 0.2246], ["Pt", "1c", "2/3", "1/3", 0.7131], ["Sb", "1b", "1/3", "2/3", 0.7572], ["Sb", "1c", "2/3", "1/3", 0.2632]], "relaxed_in": "r²SCAN+rVV10", "starting_structure": "a calculated one from the Open Quantum Materials Database"}, "ground_state": {"method": "r²SCAN+rVV10", "program": "dft", "energy_above_hull_meV_per_atom": 6, "band_gap_eV": 0.0, "band_gap_with_spin_orbit_eV": 0.0, "magnetic_order": "ferromagnetic", "kind_of_order_is_decided_in_this_method": false}, "notes_on_the_results": {"notes": ["Neither spin has a gap at the Fermi level in HSE06.", "HSE06's state is the lower of two that were found with the d or f orbitals filled differently, by 5 meV per atom.", "The remaining notes are on the crystal's structure and ground state.", "The magnetic order is undecided, since the lowest states are too close to rank with confidence."]}, "run_times": {"this_property": ["HSE06 single point with band energies, 2 runs (6 atoms, 144 k-points, bands at 1 k-point, spin-polarised): 75 s to 12 min each on 16 vCPUs.", "PBEsol+U single point, 2 runs (6 atoms, 36 k-points, spin-polarised): 19 to 28 s each on 4 vCPUs (Intel Xeon).", "PBEsol+U search for the lowest filling of the orbitals (6 atoms, 36 k-points, spin-polarised, light settings): 16 s on 4 vCPUs (Intel Xeon).", "Together these used 3.6 vCPU-hours."]}}